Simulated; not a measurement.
{"formula": "ScZr3", "space_group": "P6_3/mmc", "property": "electric field gradients and quadrupole couplings", "method": {"name": "r²SCAN", "program": "dft", "known_error": "In our tests on 74 crystals, 83 quadrupole couplings of various elements lay typically 10% from the measured ones, and within 25% four times in five, though small ones can be far off."}, "notes": ["The gradients are for atoms at rest. Vzz is the tensor's principal value of largest size. A coupling is the size of eQVzz/h, for the isotope's tabulated quadrupole moment Q (Stone, IAEA, INDC(NDS)-0833, 2021)."], "caution": "Some of these results are doubtful; see the notes after them.", "structure": {"cell": {"a": 6.519, "c": 5.121}, "sites": [["Sc", "2c", "1/3", "2/3", 0.25], ["Zr", "6h", 0.8326, 0.6652, 0.25]], "relaxed_in": "r²SCAN", "starting_structure": "a calculated one from the Materials Project"}, "values": {"sites": {"Sc": {"Vzz_1e21_V_per_m2": 1.78, "asymmetry": 0.0, "Vzz_axis": "along c", "isotope": "45Sc", "quadrupole_coupling_size_MHz": 9.49, "highest_NQR_line_MHz": 2.03}, "Zr": {"Vzz_1e21_V_per_m2": 5.51, "asymmetry": 0.44, "isotope": "91Zr", "quadrupole_coupling_size_MHz": 23.5, "highest_NQR_line_MHz": 6.8}}}, "ground_state": {"method": "r²SCAN", "program": "dft", "energy_above_hull_meV_per_atom": 7, "magnetic_order": "none"}, "notes_on_the_results": {"notes": ["At Zr, a coarser mesh of k-points may change the gradient by up to a quarter, or by 0.04 × 10²¹ V/m² where it is small."]}, "run_times": {"this_property": ["r²SCAN single point with electric field gradients (8 atoms, 2,704 k-points): 13 s on 16 vCPUs (AMD EPYC).", "r²SCAN single point with electric field gradients (8 atoms, 1,300 k-points): 17 s on 4 vCPUs (AMD EPYC).", "Together these used 4.6 vCPU-minutes."]}}